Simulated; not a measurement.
{"formula": "CaPtGe2", "space_group": "Immm", "property": "Bader charges", "method": {"name": "r²SCAN, with Bader's analysis of the density", "program": "our DFT code", "known_error": "In our tests on over 100 crystals, our DFT code's and VASP's mean charges of an element differed by 0.01 e in the median, and by about 0.3 e at most, in perchlorates, where our DFT code's match a calculation with all the electrons."}, "notes": ["Sites are numbered by element in the order of the structure's list, and are given only where an element's atoms differ by 0.05 e or more.", "A Bader charge is not an oxidation state: in a salt it's usually smaller, and in an alloy it also counts how the atoms share the space.", "Our own script averages the atoms' charges, and gives any maximum of the density on a bond between two like atoms of a non-metal or metalloid to those atoms.", "Electrons between the atoms, as in an electride, count as an atom's unless the density has a maximum there.", "The values leave out spin–orbit coupling."], "caution": "The crystal's structure or ground state is in some doubt; see the notes after the results.", "values": {"mean_charges_e": {"Ca": 1.41, "Pt": -1.28, "Ge": -0.07}, "charges_of_unlike_sites_e": {"Ca1": 1.44, "Ca2": 1.38, "Ge1": -0.07, "Ge2": -0.4, "Ge3": 0.1}, "mean_basin_volumes_Å3": {"Ca": 13.5, "Pt": 24.8, "Ge": 20.2}}, "structure": {"cell": {"a": 4.417, "b": 8.851, "c": 16.109}, "sites": [["Ca", "4g", 0, 0.247, 0], ["Ca", "4i", 0, 0, 0.2028], ["Pt", "8l", 0, 0.2505, 0.3517], ["Ge", "4i", 0, 0, 0.4229], ["Ge", "4j", 0.5, 0, 0.0748], ["Ge", "8l", 0, 0.3511, 0.1974]], "relaxed_in": "r²SCAN", "starting_structure": "a calculated one from the Materials Project"}, "ground_state": {"method": "r²SCAN", "program": "our DFT code", "energy_above_hull_meV_per_atom": 0, "magnetic_order": "none"}, "notes_on_the_results": {"notes": ["The remaining notes are on the crystal's structure and ground state.", "Learned potentials relaxed some other structures of this formula and put them higher, and DFT didn't calculate them, so one may still be lower."]}, "run_times": {"this_property": ["Our DFT code, r²SCAN single point with Bader charges (16 atoms, 288 k-points): 15 s on 16 vCPUs (AMD EPYC)."]}}